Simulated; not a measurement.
{"formula": "UNi2Ru", "space_group": "P4/mmm", "property": "Bader charges", "method": {"name": "r²SCAN, with Bader's analysis of the density", "program": "our DFT code", "known_error": "In our tests on over 100 crystals, our DFT code's and VASP's mean charges of an element differed by 0.01 e in the median, and by about 0.3 e at most, in perchlorates, where our DFT code's match a calculation with all the electrons."}, "notes": ["A Bader charge is not an oxidation state: in a salt it's usually smaller, and in an alloy it also counts how the atoms share the space.", "Our own script averages the atoms' charges, and gives any maximum of the density on a bond between two like atoms of a non-metal or metalloid to those atoms.", "Electrons between the atoms, as in an electride, count as an atom's unless the density has a maximum there.", "The values leave out spin–orbit coupling.", "The remaining notes are on the crystal's structure and ground state.", "DFT can miss strong correlation in the 5f bands of uranium, so the real states at the Fermi level may be quite different."], "structure": {"cell": {"a": 3.773, "c": 3.978}, "sites": [["U", "1a", 0, 0, 0], ["Ni", "2e", 0, 0.5, 0.5], ["Ru", "1c", 0.5, 0.5, 0]], "relaxed_in": "r²SCAN", "starting_structure": "a calculated one from the Alexandria database"}, "values": {"mean_charges_e": {"U": 1.15, "Ni": -0.3, "Ru": -0.54}, "mean_basin_volumes_Å3": {"U": 16.9, "Ni": 12.1, "Ru": 15.6}}, "ground_state": {"method": "r²SCAN", "program": "our DFT code", "energy_above_hull_meV_per_atom": 0, "magnetic_order": "none"}, "notes_on_the_results": {"notes": ["The remaining notes are on the crystal's structure and ground state.", "Spin–orbit coupling takes the ground state's density of states at the Fermi level from 0.42 to 0.33 per eV per atom."]}, "run_times": {"this_property": ["Our DFT code, r²SCAN single point with Bader charges (4 atoms, 3,564 k-points): 21 s on 4 vCPUs (AMD EPYC)."]}}